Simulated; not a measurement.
{"property": "XPS core-level shifts at a defect", "host": "monoclinic HfO₂", "formula": "HfO2", "space_group": "P2_1/c", "defect": "Sn on a site of Hf next to an interstitial N", "symbol": "Sn_Hf–N_i(-3)", "charge": -3, "series": ["Core-level shifts of N in monoclinic HfO₂", "Core-level shifts of Sn in monoclinic HfO₂", "Core-level shifts of the host's atoms around a guest on a site of Hf next to an interstitial N in monoclinic HfO₂"], "method": "Every value is calculated by DFT, and not measured, in the plane-wave PAW program VASP 6.6.1. The cell has 144 sites, on a lattice from r²SCAN in our DFT code, with one mean-value k-point, a cutoff of 410 eV and the PAW files Hf_sv_GW, N, O and Sn_d. The start is the lowest state of this charge in an earlier search of many sites, shapes and spins, in r²SCAN and HSE06. Its relaxation is in the meta-GGA r²SCAN, as a closed shell. That state's bonds, charges and core levels are used to choose at most three atoms, within 5.5 Å of the defect. On that structure, r²SCAN, the screened hybrid HSE06 and the GGA PBEsol give each one's binding energy as the difference of two total energies (ΔSCF), without and with a whole core hole. Its electron leaves the cell, the valence electrons relax, and the atoms and the other core electrons are held. The hole has no spin, and there is no spin–orbit coupling. Such an energy holds a constant of the PAW file, so only its shift is given, from a reference in the same supercell. Our own code aligns each cell with the perfect one by its far atoms' core levels, and takes out the potential of a charged defect's images, as Kumagai and Oba's point charges (Phys. Rev. B 89, 195205) in the crystal's calculated static permittivity. Bader charges are from critic2, with the smooth valence density summed in the whole density's basins, so they can differ from all-electron ones. The warm-ups start from neutral atoms' density, which in a charged cell draws a harmless warning from VASP's mixer (BRMIX).", "definitions": "A positive shift is to a higher binding energy. It's that between two peaks of one sample, with one Fermi level, in the limit of few defects. A defect that moves the Fermi level also moves all the peaks together, which isn't counted. A charged defect's own potential is counted, with no screening by free carriers or by a nearby defect of the other sign. The initial-state part is from the Kohn–Sham core level in the ground state, and the screening part is the rest, which is negative where the electrons screen the hole better than at the reference. The final state is the one that an SCF with a closed shell reached, and there are no satellites, widths or intensities. Few atoms lie beside a dilute defect, so a shift doesn't show that its peak could be seen. A small v is a vacancy.", "lab_check": "This method missed its lab check, whose mark was a mean miss of 25%. On 36 shifts of a host's atom with one or two known bonds changed, r²SCAN's mean miss was 0.63 eV, or 56% of the measured shifts' mean size (59% in HSE06 and 52% in PBEsol). Of the 34 that were measured at 0.3 eV or more, it gave 33 the right sign and 1 almost no shift, but it gave the smaller shift of Si–H in silicon the wrong sign. All are lines of O, C, Si, Ge or As, so no metal's line was checked, and none was measured at a lone defect in a bulk crystal. They are of the same bond at a surface, at an interface or in a film, where its strain, screening and charge differ. Our shift was too large in 13 of the 14 where our defect was charged (mostly O–H), and too small in 15 of the 22 where it was neutral. On 6 shifts between two forms of a guest, mostly in heavily doped or implanted samples, r²SCAN's mean miss was 2.55 eV (89%), with every sign right. Most of that miss is from two shifts in SiO₂ between forms of opposite charge, which it made about 2.5 times too large.", "known_error": "In our tests in r²SCAN, a cell about twice as large moved 35 shifts at 16 charged defects by a mean 0.02 eV (1.5% of their mean size) and at most 0.08, and 12 shifts at 6 neutral ones by a mean 0.04 eV (6%) and at most 0.15, at a deep defect in silicon. A cutoff of 600 eV with harder PAW files for the light elements moved 20 shifts by a mean 0.01 eV (0.7%). Like atoms' core levels in the perfect cells differ by up to 0.04 eV, and mostly by under 0.01, so a shift of under 0.1 eV means little. Searching 61 defects again, with three times the random moves, found a lower state at 7 of their 183 stable charges (4%).", "lines": [{"line": "N 1s", "atom": "N2", "which": "the defect's own N", "neighbours_in_r²SCAN": "3 Hf at 2.12 to 2.24 Å, 1 Sn at 2.14 Å and 5 O at 2.45 to 2.74 Å", "Bader_charge_in_r²SCAN_e": -1.58, "against": "the line of N_O(-1) in the same crystal", "shift_eV": {"r²SCAN": -0.65, "HSE06": -0.63, "PBEsol": -0.6}, "agreement_between_methods": "The three methods agree on the sign. They span 0.05 eV, or 8% of their mean size.", "parts_in_r²SCAN_eV": {"initial_state": -0.46, "screening": -0.19}, "alignment_and_images_included_in_r²SCAN_eV": -0.26, "reference_sites_in_r²SCAN": [{"neighbours": "4 Hf at 2.10 to 2.17 Å and 4 O at 2.57 to 2.70 Å", "Bader_charge_e": -1.7}]}, {"line": "Sn 3d", "atom": "Sn3", "which": "the defect's own Sn", "neighbours_in_r²SCAN": "6 O at 2.04 to 2.32 Å and 1 N at 2.14 Å", "Bader_charge_in_r²SCAN_e": 2.44, "against": "the line of Sn_Hf(0) in the same crystal", "shift_eV": {"r²SCAN": -0.87, "HSE06": -0.89, "PBEsol": -0.85}, "agreement_between_methods": "The three methods agree on the sign. They span 0.04 eV, or 5% of their mean size.", "parts_in_r²SCAN_eV": {"initial_state": -0.71, "screening": -0.16}, "alignment_and_images_included_in_r²SCAN_eV": -0.45, "reference_sites_in_r²SCAN": [{"neighbours": "7 O at 2.04 to 2.39 Å", "Bader_charge_e": 2.56}]}, {"line": "O 1s", "atom": "O6", "which": "the O whose bonds the defect changes most, or one of several such, which is on or near a site of its own, 2.0 Å from the nearest part of the defect", "neighbours_in_r²SCAN": "2 Hf at 2.03 Å, 1 Sn at 2.04 Å, 1 O at 2.41 Å and 1 N at 2.45 Å", "Bader_charge_in_r²SCAN_e": -1.27, "against": "the line of O on the same kind of site in the perfect crystal", "shift_eV": {"r²SCAN": -0.79, "HSE06": -0.79, "PBEsol": -0.76}, "shift_from_the_mean_line_of_all_its_sites_eV": {"r²SCAN": -1.03, "HSE06": -1.05, "PBEsol": -0.99}, "agreement_between_methods": "The three methods agree on the sign. They span 0.03 eV, or 4% of their mean size.", "parts_in_r²SCAN_eV": {"initial_state": -0.73, "screening": -0.06}, "alignment_and_images_included_in_r²SCAN_eV": -0.41, "reference_sites_in_r²SCAN": [{"share": 0.5, "neighbours": "4 Hf at 2.14 to 2.25 Å", "Bader_charge_e": -1.35, "shift_from_the_mean_eV": 0.24}, {"is_this_atom's": true, "share": 0.5, "neighbours": "3 Hf at 2.04 to 2.14 Å", "Bader_charge_e": -1.29, "shift_from_the_mean_eV": -0.24}]}], "structure_in_r²SCAN": {"shape": "One O lies between the sites, with 3 Hf at 2.05 to 2.21 Å, 4 O at 2.40 to 2.59 Å and 1 N at 2.47 Å. One N lies between the sites, with 3 Hf at 2.12 to 2.24 Å, 1 Sn at 2.14 Å and 5 O at 2.45 to 2.74 Å. One Sn lies on a 7-fold site of Hf, with 6 O at 2.04 to 2.32 Å and 1 N at 2.14 Å. A 3-fold site of O is empty, 1.40 Å from the O, 1.12 Å from the N and 2.16 Å from the Sn. The empty site of O is of kind 2 of 2, which has 3 Hf at 2.04 to 2.14 Å in the perfect crystal.", "largest_force_eV_per_Å": 0.03, "triplet_above_the_closed_shell_at_this_structure_and_k_point_eV": 3.36, "nearest_and_most_shifted_atoms": {"columns": "atom, x, y and z (Å from the defect's middle), Bader charge (e), and initial-state shift (eV; Hf 4f, N 1s, O 1s and Sn 3d) from its own site in the perfect crystal, or for one of the defect's own atoms from its reference", "rows": ["O1 -0.244 -0.416 1.589 -1.28 -1.43", "N2 0.572 0.851 -0.367 -1.58 -0.46", "Sn3 -0.520 -0.524 -1.585 +2.44 -0.71", "Hf4 1.563 -0.771 0.681 +2.58 -0.67", "Hf5 -0.828 1.525 1.074 +2.57 -0.95", "O6 0.776 0.506 -2.783 -1.27 -0.73", "O7 1.115 -1.715 -1.159 -1.30 -0.51", "O8 -1.212 -1.967 -2.950 -1.34 -0.18", "O9 -2.152 0.502 -0.590 -1.35 -0.60", "Hf10 -1.283 -0.521 3.540 +2.64 -0.55", "Hf11 2.018 1.775 -1.804 +2.60 -0.53", "O12 -1.616 -2.110 -0.346 -1.34 -0.48", "O13 -1.719 0.554 -3.248 -1.35 -0.53", "O14 -0.372 1.293 3.262 -1.28 -0.83", "O15 0.853 -2.659 1.313 -1.28 -0.81", "O16 3.118 0.517 -0.524 -1.34 -0.65", "O17 -2.610 0.525 2.033 -1.35 -0.76", "O18 3.514 -2.122 -0.369 -1.35 -0.92", "O19 3.946 3.152 -2.976 -1.35 -0.83"]}, "references": {"N_O(-1)": "One N lies on a 4-fold site of O, with 4 Hf at 2.10 to 2.17 Å and 4 O at 2.57 to 2.70 Å. The site of O that holds N is of kind 1 of 2, which has 4 Hf at 2.14 to 2.25 Å in the perfect crystal.", "Sn_Hf(0)": "One Sn lies on a 7-fold site of Hf, with 7 O at 2.04 to 2.39 Å."}, "primitive_cell_Å": ["5.1136 0.0000 -0.0068", "0.0000 5.1816 0.0000", "-0.8647 0.0000 5.2237"], "supercell_matrix": [[-1, 2, -1], [1, 2, 1], [2, -1, -1]], "nearest_image_Å": 12.4}, "run_times": ["r²SCAN relaxation in VASP, with core levels and a triplet's single point, 3 runs (144 to 145 atoms): 472 to 1,164 s each on 16 vCPUs (AMD EPYC).", "r²SCAN relaxation of the perfect cell in VASP, with core levels and Bader charges (144 atoms): 341 s on 16 vCPUs (AMD EPYC).", "r²SCAN single point in VASP, and its Bader charges in critic2, 4 runs (144 to 145 atoms): 203 to 274 s each on 16 vCPUs (AMD EPYC, Intel Xeon).", "r²SCAN single points without a core hole and with each, in VASP, from a semilocal warm-up, 4 runs (144 to 145 atoms): 404 to 1,123 s each on 16 vCPUs (AMD EPYC).", "HSE06 single point without a core hole, in VASP, from a semilocal warm-up, 4 runs (144 to 145 atoms): 1,096 to 1,899 s each on 16 vCPUs (AMD EPYC, Intel Xeon).", "HSE06 single point with a core hole, in VASP, from a semilocal warm-up, 7 runs (144 to 145 atoms): 1,254 to 2,194 s each on 16 vCPUs (AMD EPYC, Intel Xeon).", "PBEsol single points without a core hole and with each, in VASP, from a semilocal warm-up, 4 runs (144 to 145 atoms): 199 to 948 s each on 16 vCPUs (AMD EPYC).", "PBEsol single point without a core hole, in VASP, from a semilocal warm-up (144 atoms): 222 s on 16 vCPUs (AMD EPYC)."]}